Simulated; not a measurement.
{"formula": "MgPt5Te", "space_group": "P4/mmm", "property": "electric field gradients and quadrupole couplings", "method": {"name": "r²SCAN", "program": "dft", "known_error": "These runs use's own PAW data, which differ from the ground state's."}, "notes": ["The gradients are for atoms at rest. Vzz is the tensor's principal value of largest size. A coupling is the size of eQVzz/h, for the isotope's tabulated quadrupole moment Q (Stone, IAEA, INDC(NDS)-0833, 2021). A site's number counts its element's sites in the structure's order.", "Spin–orbit coupling is left out, which can move the gradients at and beside Pt and Te. In our tests it moved some heavy elements' by next to nothing, and Bi's in Bi₂Se₃ by over half."], "caution": "Some of these results are doubtful; see the notes after them.", "structure": {"cell": {"a": 3.987, "c": 7.512}, "sites": [["Mg", "1a", 0, 0, 0], ["Pt", "1c", 0.5, 0.5, 0], ["Pt", "4i", 0, 0.5, 0.2582], ["Te", "1d", 0.5, 0.5, 0.5]], "relaxed_in": "r²SCAN", "starting_structure": "a calculated one from the Open Quantum Materials Database"}, "values": {"sites": {"Mg": {"Vzz_1e21_V_per_m2": -0.19, "asymmetry": 0.0, "isotope": "25Mg", "quadrupole_coupling_size_MHz": 0.916, "highest_NQR_line_MHz": 0.275}, "Pt1": {"Vzz_1e21_V_per_m2": -6.19, "asymmetry": 0.0, "Vzz_axis": "along c"}, "Pt2": {"Vzz_1e21_V_per_m2": 12.8, "asymmetry": 0.42, "Vzz_axis": "along c"}, "Te": {"Vzz_1e21_V_per_m2": 3.05, "asymmetry": 0.0}}}, "ground_state": {"method": "r²SCAN", "program": "dft", "energy_above_hull_meV_per_atom": 33, "magnetic_order": "none"}, "notes_on_the_results": {"notes": ["By Löwdin's projections in the DFT code, Pt1's d orbitals hold 9.14 electrons, and dxy + dx²−y² − (dxz + dyz)/2 − dz² is +0.08, with z along the axis of Vzz; Pt2's d orbitals hold 9.15 electrons, and dxy + dx²−y² − (dxz + dyz)/2 − dz² is −0.01, with z along the axis of Vzz. These counts move charge from anions to cations, so they compare only between sites with like neighbours, and to about 0.03 electron. A positive imbalance makes Vzz more positive, but uneven p orbitals, which aren't counted, often outweigh it.", "The gradient at Pt1 and Pt2 is what is left of large parts that cancel.", "At Mg and Te, a coarser mesh of k-points may change the gradient by up to a quarter, or by 0.04 × 10²¹ V/m² where it is small.", "We haven't compared a gradient at Pt1 and Pt2 with measurement, so the known error doesn't cover it."]}, "run_times": {"this_property": ["r²SCAN single point with electric field gradients (7 atoms, 3,388 k-points): 84 s on 4 vCPUs (Intel Xeon).", "r²SCAN single point with electric field gradients on a coarser k-mesh as a check (7 atoms, 1,452 k-points): 64 s on 4 vCPUs (Intel Xeon).", "r²SCAN single point (7 atoms, 810 k-points): 10 s on 4 vCPUs (AMD EPYC).", "Together these used 11 vCPU-minutes."]}}